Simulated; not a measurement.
{"formula": "ScTiAu4", "space_group": "P4/mmm", "property": "orbital make-up of the electronic states", "method": {"name": "r²SCAN, with Löwdin's projections of the states", "program": "our DFT code", "known_error": "In our tests on 61 crystals, our DFT code and VASP agreed within 0.05 eV on a centre and 1 point on a share nine times in ten, but another choice of orbitals often changes a share by 10 to 60% of itself, and typically moves a centre by 0.1 eV, or by 0.3 for an early metal's d and 0.7 for a metal's p."}, "notes": ["Our DFT code projects the states on free atoms' orbitals, made orthogonal by Löwdin's method, and our own script averages over energy, so counts and shares are approximate.", "A shell's centre is the mean energy of the middle 80% of its filled states, over all its element's atoms, and its marks are the means around their 10% and 90% points. Its count includes its share of the bonds, so a formally empty shell has one too.", "Energies are from the Fermi level, and states are counted down to −12 eV, or −17 for Sc 3d and Ti 3d. A shell may have gaps between its marks, so its centre is a mean and needn't be a level. Weight in a distant band can pull a mark far out, and the centre too.", "Densities of states are of both spins, and are converged to about 5%, except beside narrow peaks and in dips. Those at the Fermi level are averaged over about 0.1 eV, so beside a steep edge they take in its tail.", "The rest of the states lies in shells that aren't named, such as most elements' outer s, or in no orbital, as between the atoms. Most metals' empty p shells aren't projected on, so their neighbours' counts and shares take in part of that weight.", "The d shell of Sc is wide enough to take in part of the neighbours' states, so its weight in the filled states and at the Fermi level can be too high.", "These states are calculated without spin–orbit coupling, which would split Au 5d.", "The remaining notes are on the crystal's structure and ground state.", "r²SCAN can give a metal moments that are too large, or that the real one lacks, and can choose the wrong order."], "caution": "The crystal's structure or ground state is in some doubt; see the notes after the results.", "values": {"filled_shells": {"Sc 3d": {"electrons_per_atom": 1.9, "centre_eV": -2.77, "lower_mark_eV": -6.4, "upper_mark_eV": -0.5}, "Ti 3d": {"electrons_per_atom": 2.9, "centre_eV": -1.97, "lower_mark_eV": -6.0, "upper_mark_eV": -0.2}, "Au 5d": {"electrons_per_atom": 9.6, "centre_eV": -5.04, "lower_mark_eV": -6.5, "upper_mark_eV": -3.4}}, "states_at_the_fermi_level_per_eV_per_atom": 0.34, "mean_states_per_eV_per_atom_in_ranges_from_the_fermi_level": {"−1.5 to 0 eV": 0.44, "−0.3 to 0 eV": 0.55, "0 to 0.3 eV": 0.33, "0 to 1.5 eV": 0.79}, "shares_at_the_fermi_level_percent": {"Ti 3d": 52, "Sc 3d": 14, "Au 5d": 7, "the rest": 27}, "states_at_the_fermi_level_per_eV_per_atom_of_its_element": {"Sc 3d": 0.3, "Ti 3d": 1.07, "Au 5d": 0.034}}, "structure": {"cell": {"a": 3.484, "c": 8.674}, "sites": [["Sc", "1a", 0, 0, 0], ["Ti", "1d", 0.5, 0.5, 0.5], ["Au", "2g", 0, 0, 0.3393], ["Au", "2h", 0.5, 0.5, 0.1678]], "relaxed_in": "r²SCAN", "starting_structure": "a calculated one from the Alexandria database"}, "ground_state": {"method": "r²SCAN", "program": "our DFT code", "energy_above_hull_meV_per_atom": 6, "magnetic_order": "antiferromagnetic", "kind_of_order_is_decided_in_this_method": false}, "notes_on_the_results": {"notes": ["Within 1.5 eV of the Fermi level the density of states, per eV and atom and averaged over about 0.1 eV, is highest (1.77) at +1.30 eV. Within 1.5 eV of the Fermi level it is lowest (0.32) at +0.05 eV.", "The remaining notes are on the crystal's structure and ground state.", "The magnetic order is undecided, since the lowest states are too close to rank with confidence."]}, "run_times": {"this_property": ["Our DFT code, r²SCAN single point with density of states (12 atoms, 300 k-points, 1,444-point k-mesh for the density of states, spin-polarised): 40 s on 16 vCPUs (AMD EPYC)."]}}